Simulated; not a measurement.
{"material": "amorphous Al₅₈Hf₄₂ oxide", "family": "amorphous high-κ oxides", "design": {"base": "Al", "second": "Hf", "second_percent": 42, "third": null, "third_percent": 0, "fourth": null, "fourth_percent": 0, "nitrogen": 0}, "nominal_atomic_percent": {"Al": 21.4, "Hf": 15.5, "O": 63.1}, "method": "One cell of this glass, which learned potentials quenched from the melt and DFT then relaxed. One cell's values scatter about the glass's. Springs kept the hot anions from pairing. So fast a quench leaves more disorder than a real glass has, and the composition may really crystallise or unmix. VASP then calculated the cells in r²SCAN+rVV10 at one k-point, without spin. A cell counts as relaxed if no force is over 0.15 eV/Å. A learned potential proposes how the ions follow a strain or a field, and directions in which it slides are pinned. That can leave one cell's modulus a fifth too high. The moduli are Voigt's averages, an upper bound. Neighbours are counted within 1.32 times the cation's usual distance to its three nearest anions, and their means are over the cations. The mean bond length averages each kind of bond's median. The formation energy is from the elements' crystals and molecules, whose runs had their own cutoff and k-meshes, with no correction. The electrons' responses are plain r²SCAN's. The spectrum is of independent electrons on a finer mesh, with the empty bands raised by HSE06's shift. Tauc's line is fitted where α is 30,000 to 200,000 per cm, and no gap is given where it ends well below the cells' lowest transitions. The index is at 633 nm, from ε∞ in a finite field, with that spectrum's dispersion.", "check_against_measurements": {"summary": "Against measurements on dense films and bulk glasses of oxides and oxynitrides, this method's mean error, and its root-mean-square error in a change, were: density 1% low and 5% (45 cases); Young's modulus 18% low and 21% (29 cases); index 1% high and 3% (34 cases); dielectric constant κ 3% low and 37% (76 cases); Tauc gap 13% low and 23% (31 cases, and 1 with no value). Over amorphous materials of all sorts, they were 1% high and 2% for 50 bond lengths, and 1% high and 13% for 53 coordination numbers. No formation energy or thermal conductivity was compared.", "properties": {"density": {"bar": "met", "least_change_taken_as_resolved": "12%"}, "Young's modulus": {"bar": "missed, with an error in a change of 21% (23% among films), against a bar of 11% and 64% for predicting no change", "least_change_taken_as_resolved": "26%"}, "refractive index": {"bar": "missed, with an error in a change of 4.1% among films, against a bar of 3.5% and 19% for predicting no change", "least_change_taken_as_resolved": "7%"}, "dielectric constant κ": {"bar": "missed, with an error in a change of 37% (45% among films), against a bar of 15% and 90% for predicting no change", "least_change_taken_as_resolved": "57%"}, "Tauc gap": {"bar": "missed, with an error in a change of 23%, against a bar of 9% and 39% for predicting no change", "least_change_taken_as_resolved": "26%"}, "mean bond length": {"bar": "missed, with an error in a change of 2.7% among films, against a bar of 2% and 22% for predicting no change", "least_change_taken_as_resolved": "4%"}, "mean coordination number": {"bar": "missed, with an error in a change of 13% (15% among films), against a bar of 10% and 69% for predicting no change", "least_change_taken_as_resolved": "17%"}}}, "atoms_in_the_cell": {"Al": 22, "Hf": 16, "O": 65}, "density_g_per_cm3": 6.456, "youngs_modulus_gpa": 192.453, "mean_coordination": 5.579, "mean_bond_length_angstrom": 1.971, "formation_energy_ev_per_atom": -3.443, "static_dielectric_constant": 14.031, "refractive_index": 1.894, "tauc_gap_ev": 5.754, "bulk_modulus_gpa": 155.984, "shear_modulus_gpa": 74.343, "electronic_dielectric_constant": 3.507, "hse06_gap_between_levels_at_gamma_ev": 5.357, "failures": [], "structure_from_the_learned_potential": {"cubic_cell_side_angstrom": 10.501, "positions_angstrom": {"Al": [[7.632, 6.787, 5.153], [3.768, 0.136, 4.483], [3.182, 7.007, 10.181], [9.568, 0.767, 10.093], [5.511, 5.511, 2.874], [8.832, 8.808, 2.03], [0.023, 10.328, 7.03], [0.722, 8.115, 1.069], [6.57, 8.575, 3.106], [10.085, 3.504, 0.09], [4.668, 2.846, 4.842], [9.946, 7.653, 7.033], [5.058, 8.405, 5.664], [6.554, 0.937, 10.036], [6.31, 7.218, 0.603], [4.406, 3.305, 8.981], [0.111, 1.42, 5.123], [8.478, 5.906, 9.128], [6.854, 4.345, 7.055], [1.318, 9.251, 9.089], [0.996, 9.097, 4.107], [3.773, 9.962, 10.395]], "Hf": [[5.063, 6.475, 7.943], [1.376, 5.502, 8.724], [7.179, 9.084, 8.39], [2.713, 5.882, 5.197], [4.483, 2.336, 1.812], [8.374, 1.358, 2.355], [7.454, 3.698, 4.268], [3.483, 7.864, 2.748], [8.839, 5.72, 2.012], [10.233, 4.855, 5.43], [1.423, 0.938, 1.798], [7.958, 10.412, 5.428], [4.446, 0.136, 7.53], [1.942, 4.903, 2.047], [7.029, 3.681, 0.089], [2.391, 2.643, 6.788]], "O": [[3.329, 3.915, 5.396], [6.765, 8.384, 5.048], [9.386, 6.814, 5.606], [7.751, 1.667, 4.291], [2.216, 7.82, 4.434], [0.065, 0.055, 8.825], [4.602, 1.447, 3.632], [1.383, 7.609, 9.888], [3.688, 5.783, 3.181], [2.694, 3.959, 8.279], [7.907, 3.394, 2.188], [6.414, 1.473, 1.222], [5.396, 10.188, 9.547], [4.829, 3.668, 0.281], [0.181, 4.013, 9.065], [4.408, 6.781, 5.849], [6.657, 5.617, 4.212], [3.777, 9.589, 5.953], [5.428, 8.493, 7.518], [2.513, 2.887, 2.151], [6.736, 5.549, 1.342], [8.628, 2.33, 10.482], [9.15, 4.815, 3.774], [5.359, 3.72, 3.21], [0.652, 3.065, 5.623], [8.768, 4.957, 0.11], [2.466, 5.383, 0.099], [0.791, 8.703, 7.393], [6.473, 0.115, 6.804], [7.957, 0.1, 9.391], [5.175, 4.494, 7.887], [7.851, 9.955, 3.307], [6.09, 3.305, 5.76], [9.563, 7.401, 1.002], [9.885, 6.485, 8.326], [10.375, 1.448, 3.279], [1.261, 5.685, 6.597], [2.248, 10.325, 3.546], [6.123, 2.383, 9.183], [3.462, 0.78, 0.995], [1.32, 9.789, 0.522], [10.296, 9.836, 5.151], [4.988, 6.738, 10.028], [3.004, 9.745, 8.829], [3.14, 6.684, 8.365], [7.05, 8.691, 1.288], [1.837, 7.038, 1.912], [1.364, 0.879, 6.432], [3.906, 1.502, 5.892], [0.426, 1.891, 0.392], [3.676, 8.455, 0.779], [8.427, 4.099, 6.07], [6.912, 6.2, 6.785], [0.091, 8.897, 2.644], [8.676, 8.98, 7.096], [3.68, 1.787, 8.356], [8.145, 7.385, 3.162], [9.283, 1.073, 6.373], [0.097, 4.485, 1.536], [1.21, 5.237, 3.97], [7.513, 4.497, 8.715], [7.382, 7.324, 9.449], [4.813, 9.207, 3.771], [5.425, 7.261, 2.398], [9.184, 10.442, 1.145]]}}, "structure_relaxed_by_dft": {"cubic_cell_side_angstrom": 10.491, "positions_angstrom": {"Al": [[7.626, 6.786, 5.13], [3.761, 0.136, 4.48], [3.18, 6.998, 10.17], [9.56, 0.769, 10.078], [5.503, 5.502, 2.867], [8.824, 8.798, 2.027], [0.022, 10.316, 7.02], [0.719, 8.103, 1.067], [6.56, 8.577, 3.103], [10.07, 3.505, 0.093], [4.657, 2.842, 4.833], [9.939, 7.647, 7.025], [5.058, 8.393, 5.669], [6.557, 0.937, 10.031], [6.303, 7.219, 0.599], [4.393, 3.301, 8.978], [0.115, 1.427, 5.119], [8.47, 5.908, 9.13], [6.844, 4.339, 7.047], [1.321, 9.24, 9.082], [0.987, 9.084, 4.109], [3.785, 9.948, 10.382]], "Hf": [[5.071, 6.463, 7.935], [1.374, 5.503, 8.724], [7.169, 9.09, 8.375], [2.707, 5.879, 5.2], [4.484, 2.329, 1.807], [8.378, 1.363, 2.343], [7.45, 3.689, 4.265], [3.484, 7.856, 2.75], [8.825, 5.704, 2.018], [10.221, 4.853, 5.436], [1.429, 0.935, 1.791], [7.964, 10.404, 5.415], [4.436, 0.132, 7.52], [1.937, 4.893, 2.055], [7.015, 3.689, 0.088], [2.386, 2.644, 6.784]], "O": [[3.32, 3.907, 5.384], [6.758, 8.385, 5.043], [9.372, 6.809, 5.602], [7.757, 1.666, 4.278], [2.212, 7.814, 4.429], [0.068, 0.054, 8.814], [4.601, 1.443, 3.629], [1.379, 7.59, 9.874], [3.685, 5.774, 3.176], [2.691, 3.953, 8.279], [7.898, 3.411, 2.185], [6.407, 1.477, 1.226], [5.402, 10.179, 9.538], [4.817, 3.677, 0.292], [0.176, 4.006, 9.054], [4.408, 6.771, 5.838], [6.657, 5.608, 4.194], [3.781, 9.577, 5.938], [5.417, 8.479, 7.516], [2.507, 2.874, 2.145], [6.72, 5.549, 1.334], [8.612, 2.329, 10.485], [9.147, 4.806, 3.778], [5.349, 3.713, 3.204], [0.653, 3.066, 5.616], [8.761, 4.949, 0.112], [2.469, 5.372, 0.111], [0.794, 8.693, 7.388], [6.476, 0.098, 6.807], [7.958, 0.108, 9.382], [5.16, 4.479, 7.871], [7.851, 9.948, 3.299], [6.082, 3.298, 5.752], [9.548, 7.391, 0.993], [9.874, 6.479, 8.317], [10.369, 1.449, 3.278], [1.258, 5.688, 6.598], [2.238, 10.317, 3.543], [6.109, 2.38, 9.182], [3.465, 0.77, 0.994], [1.315, 9.775, 0.512], [10.269, 9.819, 5.149], [4.982, 6.736, 10.019], [3.011, 9.721, 8.82], [3.141, 6.664, 8.352], [7.041, 8.69, 1.286], [1.834, 7.029, 1.913], [1.369, 0.872, 6.415], [3.899, 1.496, 5.884], [0.418, 1.891, 0.395], [3.671, 8.447, 0.782], [8.415, 4.098, 6.073], [6.899, 6.192, 6.763], [0.09, 8.889, 2.64], [8.68, 8.975, 7.097], [3.672, 1.782, 8.349], [8.138, 7.38, 3.167], [9.279, 1.081, 6.367], [0.091, 4.483, 1.543], [1.206, 5.239, 3.97], [7.49, 4.51, 8.714], [7.371, 7.321, 9.435], [4.81, 9.209, 3.752], [5.426, 7.255, 2.404], [9.177, 10.429, 1.141]]}}, "run_times": ["melt and quench on the learned potential PET-MAD-S 1.6 (with VASP's single points, to correct its pressure), 6 runs (100 to 103 atoms): 4,979 to 7,519 s each on 4 vCPUs (AMD EPYC, Intel Xeon).", "r²SCAN+rVV10 relaxation in VASP, 6 runs (100 to 103 atoms): 258 to 501 s each on 16 vCPUs (AMD EPYC, Intel Xeon).", "r²SCAN response to a field in VASP, 4 runs (103 atoms): 669 to 1,270 s each on 16 vCPUs (AMD EPYC, Intel Xeon).", "r²SCAN+rVV10 force constants in VASP, 4 runs (103 atoms): 448 to 1,754 s each on 16 vCPUs (AMD EPYC, Intel Xeon).", "r²SCAN+rVV10 elastic constants in VASP, 6 runs (100 to 103 atoms): 654 to 1,549 s each on 16 vCPUs (AMD EPYC, Intel Xeon).", "HSE06 levels in VASP, 4 runs (103 atoms): 117 to 196 s each on 16 vCPUs (AMD EPYC, Intel Xeon).", "r²SCAN optical spectrum in VASP, 4 runs (103 atoms): 422 to 688 s each on 16 vCPUs (AMD EPYC, Intel Xeon)."]}